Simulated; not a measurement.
{"formula": "CeOs4P12", "space_group": "Im-3", "property": "relaxed structure and formation energy", "method": {"name": "r²SCAN", "program": "dft", "known_error": "On compounds other than oxides and halides in our tests, it missed measured formation enthalpies by 0.06 eV per atom and volumes by 1.6% on average."}, "notes": ["A learned potential took the relaxation's first steps, and DFT finished it. No distortion of lower symmetry was looked for, except any that an order of spins or orbitals brings, so the crystal may be unstable against one.", "The values with spin–orbit coupling rest on a further run, with no atom moved and the spins started along c. All the others leave it out.", "The hull is built from a list of measured and predicted phases of these elements, in the same method. Most of those were relaxed by a learned potential and then loosely by DFT, which in a few left the potential's cell as it was.", "In our tests the cohesive energies of 22 transition metals missed by 0.4 eV per atom on average, and a compound carries its elements' errors in proportion.", "The formation energy is relative to fcc Ce, hcp Os and black P (measured enthalpies usually start from red P or else from white P, which lies higher).", "Our list of phases has no other structure of this formula, so none was compared.", "r²SCAN leaves the 4f electron of trivalent Ce at the Fermi level, which can make an insulator a metal. A partly filled 4f shell has several states in r²SCAN, and a calculation can end in one that is up to 0.1 eV per atom above the lowest.", "Its gap is called direct or indirect in the zone of the magnetic cell, which is twice as large as the crystal's primitive cell and folds its bands.", "In our tests on intermetallic compounds and pnictides of trivalent Ce, HSE06 closed so narrow a gap in about half, and widened it in most others. So the gap in r²SCAN can be too wide as well as too narrow, and the crystal may be a metal.", "r²SCAN can choose the wrong magnetic order, or give one to a crystal that really has none.", "The moment on Ce is the spin alone, without the orbital moment, which opposes the spin and is usually larger."], "caution": "Some of these results are doubtful; see the notes after them.", "structure": {"cell": {"a": 8.09}, "sites": [["Ce", "2a", 0, 0, 0], ["Os", "8c", 0.25, 0.25, 0.25], ["P", "24g", 0, 0.1432, 0.3557]], "relaxed_in": "r²SCAN", "before_relaxation": {"source": "a calculated one from the Materials Project", "space_group": "Im-3", "cell": {"a": 8.084}, "sites": [["Ce", "2a", 0, 0, 0], ["Os", "8c", 0.25, 0.25, 0.25], ["P", "24g", 0, 0.143, 0.3555]]}}, "values": {"formation_energy_eV_per_atom": -0.717, "energy_above_hull_meV_per_atom": 0, "cohesive_energy_eV_per_atom": 5.25, "band_gap_eV": 0.2, "gap_is_direct": false, "least_direct_gap_eV": 0.27, "density_g_per_cm3": 7.98, "volume_Å3_per_atom": 15.57, "magnetic_order": "antiferromagnetic", "kind_of_order_is_decided_in_this_method": true, "net_moment_μB_per_formula_unit": 0.0, "formation_energy_with_spin_orbit_eV_per_atom": -0.707, "band_gap_with_spin_orbit_eV": 0.15, "dimensions_of_bonding": 3, "is_polar": false, "nearest_neighbours_Å": {"P–P": 2.32, "Os–P": 2.36, "Ce–P": 3.1}, "neighbours": {"Ce": "12 P at 3.10 Å and 8 Os at 3.50 Å", "Os": "6 P at 2.36 Å and 2 Ce at 3.50 Å [OsP₆ octahedron, angles 83 to 97°]", "P": "2 P at 2.32 and 2.33 Å, 2 Os at 2.36 Å and 1 Ce at 3.10 Å"}, "lowest_mixture_of_other_formulas": [{"formula": "OsP3", "space_group": "P-1", "share_of_atoms": 0.706, "formation_energy_eV_per_atom": -0.538, "structure_is_by_analogy": true}, {"formula": "OsP2", "space_group": "Pnnm", "share_of_atoms": 0.176, "formation_energy_eV_per_atom": -0.607, "structure_is_from": "the Materials Project"}, {"formula": "CeP", "space_group": "Fm-3m", "share_of_atoms": 0.118, "formation_energy_eV_per_atom": -1.767, "structure_is_from": "the Materials Project"}], "energy_above_that_mixture_meV_per_atom": -22}, "measured": ["Measured: optical gap 0.3 eV (filled skutterudite, optical)."], "notes_on_the_results": {"notes": ["Through its 12 P, Ce shares faces with 8 Os. Through its 6 P, Os shares faces with 2 Ce, and corners with 6 Os (Os–P–Os 118°).", "The relaxed crystal is itself among the listed phases, one from the Materials Project, and the Materials Project or the COD lists a sample in its space group.", "Spin–orbit coupling changes the gap by at most a third, and on average narrows the direct gaps by under a third of the least one, so the bands are taken not to be inverted by it. Its band edges weren't searched for again with spin–orbit coupling, so its gap with that may be too wide."]}, "run_times": {"relaxation_and_ground_state": ["r²SCAN single point, 8 runs: from 9 s (17 atoms, 4×4×4 k-mesh, light settings) to 83 s (17 atoms, 32 k-points, spin-polarised) on 4 vCPUs (AMD EPYC), summing to 4.9 min.", "r²SCAN single point, 4 runs (spin-polarised): from 23 s (34 atoms, 108 k-points) to 74 s (17 atoms, 7×7×7 k-mesh) on 16 vCPUs (AMD EPYC), summing to 2.6 min.", "r²SCAN relaxation, 4 runs: from 17 s (17 atoms, 5×5×5 k-mesh, 5 steps) to 72 s (17 atoms, 6×6×6 k-mesh, spin-polarised, 5 steps) on 16 vCPUs (AMD EPYC), summing to 3.5 min.", "r²SCAN single point with band energies, 3 runs (34 atoms, spin-polarised): from 23 s (3×3×3 k-mesh, bands at 10 k-points) to 47 s (108 k-points, bands at 23 k-points) on 16 vCPUs (AMD EPYC), summing to 1.9 min.", "r²SCAN+SOC single point with band energies (34 atoms, 3×3×3 k-mesh, bands at 10 k-points): 26 min on 16 vCPUs (AMD EPYC).", "Together these used 9.3 vCPU-hours."]}}